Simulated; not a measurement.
{"formula": "Nb5Si3", "space_group": "I4/mcm", "property": "barrier to an atom's migration", "of": {"atom": "Nb", "mechanism": "vacancy", "path": "the easiest"}, "method": {"name": "r²SCAN in a supercell, on paths from nudged elastic bands in the learned potential PET-MAD", "program": "The DFT code, with UPET 0.3.1 and ASE 3.30 for the paths", "known_error": "For vacancies in eight pure metals in our tests, plain r²SCAN missed measured barriers by 0.12 eV on average."}, "notes": ["The barrier is the least energy, above the lowest form of one isolated vacancy, at which the hops that were found join into an endless path. The energy to make the vacancy, its binding to other defects, and zero-point motion are left out.", "The supercell has 48 atoms and repeats every 10.0 Å, with the crystal's lattice held. The vacancy is neutral, since the crystal is a metal.", "The potential's own figures and the size corrections come from structures that the learned potential PET-MAD relaxed and DFT didn't. The potential was trained on r²SCAN.", "Only hops between Nb's own sites were tried, though in an alloy a path through another element's may be lower.", "Each energy has its own size correction, for the strain between the defect and its periodic copies, which the potential finds in a cell of 288 atoms.", "An element's sites are numbered in the order in which the structure lists them.", "The search follows a limited number of forms and hops, and can miss a lower path.", "Fixed settings of the search for hops, unless a run says otherwise: BFGS relaxes the defect's forms to 0.015 eV/Å or for 150 steps, whichever comes first. Each hop is first relaxed halfway along, in up to 5 of the roomiest ways past the atoms in between. Only hops that may bear on a barrier, and a few more, get a band, by one of those ways. Another way gets one only if its middle lies below that band's top, so a lower way can be missed. A band starts with 5 to 9 images between its ends, and has springs of 1 eV/Å² and the improved tangent. FIRE moves it to 0.3 eV/Å or for 25 steps, and then, with its top image climbing and looser limits for the others, to 0.04 eV/Å or for 80 steps. A band that passes a resting place is split there. A top image that hasn't settled is then moved on its own, by BFGS. A hop is given up if its ends relax to other places, if over 0.12 eV/Å is left on its top image, or if an atom jumps over 2.2 Å between images. In a larger cell BFGS relaxes each form and saddle to 0.01 eV/Å or for 110 steps, with a saddle kept from moving along its band. Any band still running 120 minutes into the search is stopped, and so is any relaxation at 180 minutes.", "Fixed settings of DFT's correction of a hop: it takes up to 10 quasi-Newton steps, which start from the potential's force constants and move no atom over 0.2 Å. They end once the next is predicted to change the energy by under 0.02 eV, or 0.06 after the last that is allowed, and that change is added. A saddle whose first forces reach 0.15 eV/Å (rms) is also tested by a step off it, if any step is left.", "The remaining notes are on the crystal's structure and ground state.", "A real form can lie above another if it is made at high pressure or temperature. DFT can also misrank two forms, as r²SCAN puts rutile above anatase, and hcp Co above bcc."], "caution": "The crystal's structure or ground state is in some doubt; see the notes after the results.", "structure": {"cell": {"a": 10.05, "c": 5.063}, "sites": [["Nb", "4b", 0, 0.5, 0.25], ["Nb", "16k", 0.0761, 0.219, 0], ["Si", "4a", 0, 0, 0.25], ["Si", "8h", 0.1645, 0.6645, 0]], "relaxed_in": "r²SCAN", "starting_structure": "a measured one from the Crystallography Open Database"}, "values": {"barrier_eV": 0.87, "path_crosses_the_crystal": "along c", "hops_calculated_in_DFT": [{"between": "Nb1 and Nb1", "length_Å": 2.53, "direction": "along c", "saddle_above_the_lowest_form_eV": 0.87}], "neighbours_of_the_moving_atom": {"at_the_limiting_saddle": "2 Si at 2.50 Å and 4 Nb at 2.98 Å", "nearest_other_atom_there": "Si at 3.28 Å", "nearest_Si_there_had_they_not_moved": "2.34 Å", "nearest_Si_when_it_is_on_its_lattice_site": "4 at 2.66 Å"}, "size_correction_in_the_barrier_eV": -0.11, "by_the_learned_potential_alone": {"barrier_eV": 1.01, "energies_along_the_limiting_hop_without_size_correction_eV": [0.0, 0.29, 0.86, 1.12, 0.9, 0.33, 0.0], "limiting_hop_bows_by_Å": 0.0}}, "ground_state": {"method": "r²SCAN", "program": "dft", "energy_above_hull_meV_per_atom": 44, "magnetic_order": "none"}, "notes_on_the_results": {"notes": ["As the potential relaxes it, without DFT, the vacancy is lowest at Nb1. It is 0.73 eV higher at Nb2.", "On the potential's vacancy and saddle, r²SCAN found forces of 0.12 eV/Å (rms). Relaxing them in r²SCAN moved atoms by up to 0.02 Å. That took 1 step for the vacancy and 1 step for the saddle.", "Of 8 candidate hops, the potential has a finished band for 5. With no correction for the cell's size, it has the limiting hop's top at 1.12 eV. The lowest hops that this calculation left to the potential are one from Nb2 to Nb2, of 2.91 Å along ⟨110⟩, with its top at 2.34 eV; one from Nb2 to Nb2, of 2.96 Å in the ac plane, at 2.87 eV; one from Nb1 to Nb2, of 3.19 Å, at 3.30 eV.", "No barrier is given for all three directions, since the lowest path that was found between Nb's own sites needs a hop of 3.24 Å, while Si's lie 2.65 Å from them, so that a cycle of jumps through those, which isn't tried, may be lower.", "In the supercell the potential has 1.12 eV for the saddle that limits its own easiest path, and on the same structures, with no atom moved, a second potential, PET-OMat, has 1.17 eV.", "The remaining notes are on the crystal's structure and ground state.", "The crystal lies 44 meV per atom above another structure of this formula, a measured one (COD 1528784) in space group I4/mcm too but with its atoms arranged differently."]}, "run_times": {"this_property": ["The learned potential PET-MAD, relaxations and nudged elastic bands for a vacancy's hops, then single points of the smaller cell in PET-OMat (47 atoms, at least 5 paths, minima and saddles relaxed again with 287 atoms): 4.1 min on 16 vCPUs (AMD EPYC).", "The learned potential PET-MAD, finite-difference Hessian to precondition DFT's steps, 2 runs (47 atoms): 36 to 42 s each on 4 vCPUs.", "r²SCAN single point, 4 runs (47 atoms, 75 k-points): 23 to 30 s each on 16 vCPUs (AMD EPYC), summing to 1.8 min.", "Together these used 1.7 vCPU-hours."]}}